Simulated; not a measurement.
{"material": "amorphous SiO₂/largely crystalline HfO₂ with an oxide layer of 75% Ge and 25% B", "family": "dipole layers between amorphous silica and largely crystalline hafnia", "design": {"dopant": "Ge", "codopant": "B", "share": 25}, "added_cations_1e14_per_cm2": {"B": 1.81, "Ge": 5.44}, "method": "Learned potentials made this structure. NEP89 quenched the two films, and PET-MAD relaxed them, and then, with every mass set to 25 u, melted the middle of the stack at 5000 K, held it at 3200 K for 4.5 ps, cooled it to 1400 K in 9 ps and then to 100 K, and relaxed it. r²SCAN at 500 eV (PAW, Γ point, dipole correction) then relaxed it for up to 12 steps, towards 0.12 eV/Å. Atoms tagged 0 stayed where the potentials put them, and those tagged 2 moved as one body. The undoped stacks' and crystalline oxides' values were calculated beforehand in the DFT code, with the same PAW files. A threshold shift is the vacuum step of a blank, which is the same stack with a layer of HfO₂, less this stack's.", "check_against_measurements": "This method missed its check: for six elements, differences between mean shifts were 0.32 V off, where 0.25 was allowed and predicting no change gives 0.44. That supports a large change's direction, and not its size. The other quantities are unchecked. No measured shift was compared for B. No measured shift was compared for Ge.", "limits": "There is no silicon channel, gate metal or fixed charge, and the layer was put at the interface by hand. The potentials have no explicit long-range electrostatics. PET-MAD's energies favour large dipoles more than r²SCAN's do, so it probably exaggerates differences between layers. The slab's free faces can set its gap. The melt's height is fixed by an assumed volume for each oxide, which the added thickness mostly repeats.", "note": "This is one small glass. Its step scatters from glass to glass by 0.6 to 1.2 V, depending on the layer, so only the mean of many is a prediction. A state's shares are as the DFT code divides it among the atoms, and another division would give other shares.", "zero_of_the_shifts": "The blank only adds HfO₂ to HfO₂, which should shift nothing, yet its vacuum step lies 0.26 ± 0.05 V from that of the stack with no layer, for an unknown cause. So the zero of these shifts is unsure by about that much, and those from the blank were mostly more negative than the measured ones. This layer's mean shift is negative from the blank and positive from the stack with no layer, so the calculation doesn't show which way it moves a threshold.", "threshold_shift_of_all_cells_V": {"mean": -0.161, "standard_error": 0.087, "cells": 124, "mean_from_the_stack_with_no_layer": 0.099}, "r2SCAN": {"vacuum_step_hafnia_less_silica_eV": 0.944, "slab_gap_eV": 3.164, "highest_filled_state_shares": {"Si": 0.0, "O": 0.95, "Hf": 0.04, "Ge": 0.0, "B": 0.0}, "lowest_empty_state_shares": {"Si": 0.32, "O": 0.63, "Hf": 0.0, "Ge": 0.04, "B": 0.0}, "threshold_shift_V": -2.472, "largest_force_left_eV_per_angstrom": 0.082, "dopants": {"B": {"effective_coordination_number": 2.98, "oxygen_bond_angstrom": 1.388, "share_of_its_oxygens_on_Si": 0.17, "share_of_its_oxygens_on_Hf": 0.33}, "Ge": {"effective_coordination_number": 4.16, "oxygen_bond_angstrom": 1.78, "share_of_its_oxygens_on_Si": 0.22, "share_of_its_oxygens_on_Hf": 0.57}}, "Si_O_Si_bridges": 44, "oxygens_on_one_Si": 7, "O_O_bonds": 0}, "structure_from_the_learned_potentials": {"cell_angstrom": [10.5, 10.5, 29.0], "elements": "Si O O O O O O O O O Si O Si O O Si Si Si O O O O Si O O O O O Si O O Si O O O Si Si O O O O O O O O Si O Si O O Si Si Si O Si Si Si Si O O Si O O Si O O O Si O O Si O O O Hf Hf Hf O O Hf Hf O O O O Hf O O O Hf O O Hf O O O Hf O O Hf Hf Hf O Hf O O O O Hf O Hf O O O Hf Hf O O O O Hf O Hf O Hf O O O O Hf O O O O O O O Hf O O O O Hf Hf O O Ge B Ge Ge O O O Ge O O O Ge O O O O O O Ge O B", "tags": "10111111100010110000100100100100111111000100100010111111100011001100011121121111111122221112121212122121122122222111212221212212122211211121122211111111111111111111111", "positions_angstrom": [[6.763, 4.226, 11.52], [1.604, 3.578, 8.601], [8.995, 1.815, 9.368], [9.1, 4.74, 9.876], [7.683, 5.532, 11.947], [8.388, 9.804, 9.906], [0.005, 9.23, 12.467], [6.037, 4.626, 10.106], [5.938, 9.09, 10.412], [5.848, 6.997, 8.964], [1.526, 3.075, 7.068], [8.261, 9.441, 5.337], [9.152, 3.09, 10.328], [1.726, 1.472, 7.002], [10.046, 6.715, 11.596], [0.56, 8.002, 11.58], [8.939, 3.014, 5.983], [4.393, 4.19, 7.01], [9.164, 0.213, 7.46], [5.529, 4.785, 5.951], [2.825, 2.765, 10.705], [5.599, 0.946, 6.165], [9.341, 0.075, 5.842], [9.813, 7.523, 14.294], [7.541, 5.536, 7.521], [2.897, 3.779, 6.404], [4.36, 2.053, 13.808], [0.413, 10.182, 5.58], [8.28, 0.438, 8.78], [2.014, 7.468, 11.991], [4.138, 5.215, 8.243], [7.196, 8.347, 5.969], [1.74, 5.149, 10.735], [7.846, 8.742, 12.334], [1.766, 0.44, 9.96], [2.832, 1.174, 10.96], [1.786, 9.415, 9.395], [5.681, 3.892, 12.608], [1.435, 9.415, 7.82], [3.192, 10.084, 5.932], [8.231, 4.339, 5.28], [8.46, 5.167, 15.504], [5.116, 2.912, 7.706], [6.744, 0.899, 8.495], [8.104, 7.223, 9.965], [7.1, 5.345, 5.961], [7.702, 2.66, 7.006], [7.386, 6.855, 8.465], [3.247, 8.795, 9.836], [7.171, 6.848, 5.281], [1.562, 3.639, 10.212], [4.963, 5.731, 9.547], [3.256, 0.889, 13.86], [7.859, 3.03, 11.32], [4.576, 9.741, 9.745], [8.837, 5.966, 10.917], [7.475, 8.836, 10.793], [1.708, 10.411, 6.564], [7.702, 8.119, 7.498], [9.097, 1.572, 5.191], [5.291, 3.329, 14.09], [2.893, 5.349, 13.12], [4.488, 10.1, 8.161], [6.295, 1.896, 7.304], [0.629, 8.503, 10.043], [8.921, 10.496, 14.521], [5.653, 8.899, 5.987], [4.717, 10.113, 6.552], [10.487, 3.394, 6.494], [4.312, 0.587, 10.601], [2.714, 6.039, 11.681], [4.08, 6.206, 10.802], [4.639, 5.915, 23.809], [8.784, 5.931, 19.566], [4.094, 5.998, 17.639], [6.078, 9.418, 22.282], [10.443, 2.437, 18.388], [2.734, 5.971, 16.198], [0.027, 10.177, 16.262], [8.168, 0.405, 19.762], [2.732, 8.04, 19.699], [2.084, 9.749, 17.96], [6.187, 2.636, 20.14], [4.087, 4.046, 18.221], [2.197, 5.917, 23.758], [0.827, 2.417, 22.277], [9.89, 9.417, 23.809], [4.963, 0.668, 21.991], [0.861, 5.582, 20.245], [7.894, 3.406, 16.281], [9.906, 0.502, 18.659], [10.212, 7.667, 21.994], [5.352, 9.804, 18.419], [4.964, 7.666, 21.995], [1.192, 7.424, 18.483], [10.213, 4.168, 21.993], [0.028, 9.092, 18.274], [2.197, 2.418, 23.75], [6.335, 5.829, 20.103], [8.744, 4.166, 23.386], [6.081, 2.417, 22.287], [7.667, 4.099, 19.612], [9.89, 5.917, 23.808], [7.467, 7.508, 19.712], [3.82, 9.778, 19.938], [4.963, 4.166, 21.994], [2.239, 0.665, 21.795], [1.635, 1.553, 17.629], [0.828, 5.918, 22.283], [2.197, 9.421, 23.755], [3.491, 4.165, 23.383], [7.448, 2.42, 23.765], [7.491, 4.163, 21.802], [4.38, 1.11, 18.123], [2.458, 4.182, 19.732], [10.477, 5.774, 18.485], [7.491, 0.672, 21.802], [1.055, 2.392, 20.103], [7.49, 7.667, 21.801], [4.638, 9.416, 23.806], [3.491, 0.665, 23.38], [8.813, 2.424, 19.821], [6.078, 5.916, 22.284], [4.016, 7.616, 14.324], [3.492, 7.665, 23.384], [7.448, 9.42, 23.755], [6.467, 9.359, 20.191], [2.241, 4.169, 21.796], [9.01, 8.9, 19.591], [8.742, 7.666, 23.385], [9.892, 2.416, 23.806], [10.212, 0.666, 21.991], [4.249, 7.913, 18.31], [1.187, 4.196, 18.13], [4.639, 2.414, 23.809], [3.581, 2.458, 20.028], [1.148, 9.479, 20.145], [2.494, 0.762, 19.524], [7.448, 5.918, 23.757], [6.905, 8.175, 17.922], [6.614, 3.477, 17.856], [2.24, 7.667, 21.8], [0.828, 9.417, 22.281], [8.744, 0.666, 23.385], [3.302, 6.025, 19.601], [2.429, 9.045, 15.537], [3.55, 5.936, 14.656], [9.549, 0.509, 15.659], [6.178, 8.026, 16.303], [5.011, 2.632, 18.794], [4.59, 4.53, 14.906], [0.182, 3.034, 10.856], [9.248, 1.761, 16.181], [9.168, 9.008, 13.598], [6.986, 0.542, 18.282], [9.603, 7.264, 17.141], [2.233, 1.205, 15.073], [1.868, 0.109, 16.397], [2.406, 0.906, 12.474], [3.944, 9.923, 13.922], [7.522, 7.958, 15.17], [6.617, 2.897, 14.893], [9.158, 4.054, 17.896], [5.284, 9.483, 16.36], [8.848, 6.85, 15.606], [5.595, 6.394, 16.405], [3.444, 8.863, 14.655]]}, "structure_after_r2SCAN": {"cell_angstrom": [10.5, 10.5, 29.0], "elements": "Si O O O O O O O O O Si O Si O O Si Si Si O O O O Si O O O O O Si O O Si O O O Si Si O O O O O O O O Si O Si O O Si Si Si O Si Si Si Si O O Si O O Si O O O Si O O Si O O O Hf Hf Hf O O Hf Hf O O O O Hf O O O Hf O O Hf O O O Hf O O Hf Hf Hf O Hf O O O O Hf O Hf O O O Hf Hf O O O O Hf O Hf O Hf O O O O Hf O O O O O O O Hf O O O O Hf Hf O O Ge B Ge Ge O O O Ge O O O Ge O O O O O O Ge O B", "tags": "10111111100010110000100100100100111111000100100010111111100011001100011121121111111122221112121212122121122122222111212221212212122211211121122211111111111111111111111", "positions_angstrom": [[6.733, 4.134, 11.487], [1.604, 3.578, 8.601], [9.018, 1.802, 9.331], [9.063, 4.682, 9.829], [7.645, 5.453, 11.908], [8.375, 9.784, 9.892], [-0.045, 9.024, 12.502], [6.037, 4.582, 10.064], [5.943, 9.069, 10.375], [5.848, 6.997, 8.964], [1.526, 3.075, 7.068], [8.261, 9.441, 5.337], [9.148, 3.06, 10.312], [1.726, 1.472, 7.002], [10.07, 6.577, 11.518], [0.577, 7.868, 11.578], [8.939, 3.014, 5.983], [4.393, 4.19, 7.01], [9.164, 0.213, 7.46], [5.529, 4.785, 5.951], [2.762, 2.661, 10.768], [5.599, 0.946, 6.165], [9.341, 0.075, 5.842], [9.77, 7.124, 14.174], [7.541, 5.536, 7.521], [2.897, 3.779, 6.404], [4.534, 1.542, 13.564], [0.413, 10.182, 5.58], [8.28, 0.438, 8.78], [2.031, 7.356, 12.007], [4.138, 5.215, 8.243], [7.196, 8.347, 5.969], [1.786, 5.101, 10.679], [7.824, 8.54, 12.277], [1.744, 0.375, 9.962], [2.802, 1.066, 11.001], [1.781, 9.355, 9.399], [5.637, 3.701, 12.523], [1.435, 9.415, 7.82], [3.192, 10.084, 5.932], [8.231, 4.339, 5.28], [8.522, 4.651, 15.375], [5.116, 2.912, 7.706], [6.744, 0.899, 8.495], [8.117, 7.179, 9.938], [7.1, 5.345, 5.961], [7.702, 2.66, 7.006], [7.386, 6.855, 8.465], [3.254, 8.744, 9.802], [7.171, 6.848, 5.281], [1.562, 3.585, 10.222], [4.971, 5.715, 9.553], [3.377, 0.438, 13.788], [7.853, 2.96, 11.285], [4.571, 9.708, 9.741], [8.808, 5.892, 10.891], [7.47, 8.792, 10.768], [1.708, 10.411, 6.564], [7.702, 8.119, 7.498], [9.097, 1.572, 5.191], [5.301, 2.907, 13.93], [2.844, 5.122, 13.074], [4.488, 10.1, 8.161], [6.295, 1.896, 7.304], [0.656, 8.413, 10.049], [8.756, 10.083, 14.522], [5.653, 8.899, 5.987], [4.717, 10.113, 6.552], [10.487, 3.394, 6.494], [4.296, 0.546, 10.592], [2.739, 5.93, 11.704], [4.109, 6.158, 10.83], [4.514, 5.193, 23.661], [8.692, 5.272, 19.424], [4.154, 5.284, 17.6], [5.953, 8.696, 22.135], [10.324, 1.776, 18.245], [2.761, 5.461, 16.186], [0.044, 9.683, 16.017], [8.083, -0.303, 19.62], [2.664, 7.313, 19.594], [2.018, 9.082, 17.79], [6.086, 1.951, 19.97], [3.977, 3.311, 18.077], [2.072, 5.195, 23.61], [0.702, 1.695, 22.129], [9.765, 8.694, 23.661], [4.838, -0.054, 21.843], [0.754, 4.855, 20.096], [7.876, 2.907, 16.168], [9.801, -0.184, 18.474], [10.087, 6.945, 21.847], [5.25, 9.111, 18.301], [4.839, 6.944, 21.848], [1.125, 6.746, 18.396], [10.088, 3.446, 21.845], [-0.02, 8.431, 18.144], [2.072, 1.695, 23.603], [6.213, 5.126, 19.895], [8.618, 3.443, 23.238], [5.956, 1.694, 22.14], [7.566, 3.433, 19.466], [9.765, 5.194, 23.661], [7.382, 6.826, 19.568], [3.719, 9.074, 19.812], [4.838, 3.443, 21.847], [2.114, -0.058, 21.648], [1.566, 0.911, 17.542], [0.704, 5.195, 22.135], [2.072, 8.698, 23.608], [3.366, 3.442, 23.235], [7.323, 1.697, 23.617], [7.366, 3.44, 21.654], [4.284, 0.402, 17.974], [2.338, 3.457, 19.583], [10.399, 5.118, 18.354], [7.366, -0.05, 21.654], [0.939, 1.691, 19.963], [7.365, 6.944, 21.653], [4.513, 8.694, 23.659], [3.366, -0.057, 23.233], [8.702, 1.733, 19.649], [5.952, 5.193, 22.137], [4.117, 7.144, 14.262], [3.367, 6.943, 23.236], [7.323, 8.698, 23.608], [6.372, 8.65, 20.045], [2.116, 3.446, 21.649], [8.93, 8.208, 19.442], [8.618, 6.944, 23.237], [9.766, 1.693, 23.658], [10.087, -0.056, 21.843], [4.232, 7.188, 18.25], [1.081, 3.523, 17.969], [4.514, 1.692, 23.662], [3.474, 1.734, 19.915], [1.06, 8.788, 19.992], [2.372, 0.047, 19.413], [7.323, 5.196, 23.61], [6.832, 7.473, 17.756], [6.549, 2.876, 17.675], [2.116, 6.944, 21.653], [0.703, 8.695, 22.133], [8.619, -0.056, 23.238], [3.212, 5.293, 19.473], [2.42, 8.559, 15.315], [3.586, 5.488, 14.656], [9.533, 0.04, 15.582], [6.098, 7.387, 16.139], [4.873, 1.908, 18.685], [4.394, 3.916, 14.781], [0.167, 3.018, 10.854], [9.266, 1.278, 16.142], [9.108, 8.644, 13.59], [6.895, -0.164, 18.155], [9.584, 6.714, 16.995], [2.492, 0.731, 15.098], [1.876, -0.445, 16.276], [2.408, 0.621, 12.475], [3.998, 9.442, 13.746], [7.457, 7.401, 15.019], [6.668, 2.536, 14.674], [9.069, 3.443, 17.794], [5.162, 8.816, 16.236], [8.824, 6.35, 15.46], [5.53, 5.741, 16.187], [3.511, 8.397, 14.528]]}, "run_times": ["melt and quench of 2 cells with the learned potential PET-MAD, 64 runs (167 atoms): 2,628 to 5,734 s each on 4 vCPUs (AMD EPYC, Intel Xeon).", "r²SCAN relaxation, 127 runs (167 atoms): 89 to 947 s each on 16 vCPUs (AMD EPYC, Intel Xeon).", "HSE06 single point, 4 runs (167 atoms): 550 to 1,149 s each on 16 vCPUs (AMD EPYC, Intel Xeon)."]}